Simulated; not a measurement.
{"material": "amorphous SiO₂/largely crystalline HfO₂ with an oxide layer of 50% B and 50% V", "family": "dipole layers between amorphous silica and largely crystalline hafnia", "design": {"dopant": "B", "codopant": "V", "share": 50}, "added_cations_1e14_per_cm2": {"B": 3.63, "V": 3.63}, "method": "Learned potentials made this structure. NEP89 quenched the two films, and PET-MAD relaxed them, and then, with every mass set to 25 u, melted the middle of the stack at 5000 K, held it at 3200 K for 4.5 ps, cooled it to 1400 K in 9 ps and then to 100 K, and relaxed it. r²SCAN at 500 eV (PAW, Γ point, dipole correction) then relaxed it for up to 12 steps, towards 0.12 eV/Å. Atoms tagged 0 stayed where the potentials put them, and those tagged 2 moved as one body. The undoped stacks' and crystalline oxides' values were calculated beforehand in the DFT code, with the same PAW files. A threshold shift is the vacuum step of a blank, which is the same stack with a layer of HfO₂, less this stack's.", "check_against_measurements": "This method missed its check: for six elements, differences between mean shifts were 0.32 V off, where 0.25 was allowed and predicting no change gives 0.44. That supports a large change's direction, and not its size. The other quantities are unchecked. No measured shift was compared for B. No measured shift was compared for V.", "limits": "There is no silicon channel, gate metal or fixed charge, and the layer was put at the interface by hand. The potentials have no explicit long-range electrostatics. PET-MAD's energies favour large dipoles more than r²SCAN's do, so it probably exaggerates differences between layers. The slab's free faces can set its gap. The melt's height is fixed by an assumed volume for each oxide, which the added thickness mostly repeats.", "note": "This is one small glass. Its step scatters from glass to glass by 0.6 to 1.2 V, depending on the layer, so only the mean of many is a prediction. A state's shares are as the DFT code divides it among the atoms, and another division would give other shares.", "zero_of_the_shifts": "The blank only adds HfO₂ to HfO₂, which should shift nothing, yet its vacuum step lies 0.26 ± 0.05 V from that of the stack with no layer, for an unknown cause. So the zero of these shifts is unsure by about that much, and those from the blank were mostly more negative than the measured ones. This layer's mean shift is negative from the blank and positive from the stack with no layer, so the calculation doesn't show which way it moves a threshold.", "threshold_shift_of_all_cells_V": {"mean": -0.164, "standard_error": 0.074, "cells": 119, "mean_from_the_stack_with_no_layer": 0.111}, "r2SCAN": {"vacuum_step_hafnia_less_silica_eV": -1.566, "slab_gap_eV": 1.564, "highest_filled_state_shares": {"Si": 0.0, "O": 0.95, "Hf": 0.02, "V": 0.01, "B": 0.01}, "lowest_empty_state_shares": {"Si": 0.0, "O": 0.23, "Hf": 0.03, "V": 0.74, "B": 0.0}, "threshold_shift_V": 0.022, "largest_force_left_eV_per_angstrom": 0.106, "dopants": {"B": {"effective_coordination_number": 2.94, "oxygen_bond_angstrom": 1.374, "share_of_its_oxygens_on_Si": 0.1, "share_of_its_oxygens_on_Hf": 0.5}, "V": {"effective_coordination_number": 4.26, "oxygen_bond_angstrom": 1.754, "share_of_its_oxygens_on_Si": 0.06, "share_of_its_oxygens_on_Hf": 0.71}}, "Si_O_Si_bridges": 47, "oxygens_on_one_Si": 2, "O_O_bonds": 0}, "structure_from_the_learned_potentials": {"cell_angstrom": [10.5, 10.5, 29.0], "elements": "Si O Si Si Si O O O O Si O O Si O O O O O Si O O Si O O Si Si O Si O Si O O O O Si O O Si O Si O O O Si Si O Si Si Si O Si O O O Si O O O O O O O O Si O O O O O Si O O Hf O Hf O O O O O O Hf O O O Hf Hf O Hf O O Hf Hf Hf O O Hf O Hf O O Hf Hf Hf O Hf O O O Hf O O Hf Hf Hf O O O O O O Hf O O Hf O O O O O O O O O O Hf O O Hf Hf O O O O O O O O V O O O O O O B V V O V O O B O O B B O", "tags": "000010011100010000011100110110011101101110000110110000111001101111001000221212122212212122222111211121122122221122122121122111222221111112111111111111111111111111111111", "positions_angstrom": [[8.664, 9.329, 6.135], [10.185, 8.838, 6.074], [7.684, 6.596, 5.988], [7.259, 2.282, 8.414], [7.847, 8.76, 11.61], [2.057, 10.131, 6.056], [5.978, 1.662, 7.62], [2.373, 5.798, 11.013], [4.392, 7.256, 11.783], [2.711, 2.341, 9.064], [9.453, 3.037, 5.141], [3.985, 9.291, 7.531], [4.941, 5.082, 6.161], [10.029, 10.059, 9.546], [10.035, 4.465, 7.39], [1.264, 8.725, 8.12], [8.048, 9.364, 7.655], [1.68, 3.224, 8.188], [7.469, 8.053, 8.455], [3.636, 9.598, 12.506], [3.561, 7.302, 9.289], [2.05, 9.688, 12.123], [6.226, 5.941, 5.645], [8.746, 0.332, 5.525], [5.192, 4.291, 9.062], [3.808, 6.357, 10.592], [8.416, 2.32, 7.299], [9.096, 0.629, 10.368], [4.126, 3.097, 9.208], [5.539, 1.998, 6.075], [4.389, 0.881, 5.804], [0.141, 6.119, 12.329], [0.337, 7.521, 10.18], [7.894, 1.356, 9.564], [3.386, 0.126, 6.846], [2.092, 2.176, 10.57], [0.338, 4.943, 9.8], [2.026, 5.938, 6.009], [8.344, 10.278, 11.501], [4.804, 8.809, 11.704], [6.706, 3.684, 9.028], [6.88, 1.986, 5.152], [7.811, 8.13, 5.387], [4.512, 8.522, 8.833], [0.859, 4.606, 8.304], [10.069, 1.737, 10.993], [0.979, 1.943, 11.78], [1.22, 8.806, 6.498], [0.788, 6.1, 10.845], [4.943, 5.24, 10.338], [9.922, 4.499, 5.762], [8.8, 5.603, 5.366], [1.813, 5.718, 7.61], [5.887, 7.891, 8.314], [10.362, 7.526, 13.122], [0.689, 2.968, 13.004], [6.326, 8.814, 12.33], [4.932, 5.23, 7.765], [3.539, 5.602, 5.543], [1.948, 9.559, 10.498], [1.479, 0.612, 12.567], [0.9, 5.006, 5.245], [4.86, 9.384, 10.177], [0.737, 8.974, 9.594], [7.778, 8.124, 10.077], [8.876, 7.977, 12.584], [4.967, 3.49, 5.851], [1.839, 7.519, 5.756], [1.08, 8.554, 12.731], [8.409, 1.913, 5.728], [7.998, 6.759, 7.603], [3.024, 1.074, 8.089], [6.225, 5.205, 22.333], [7.337, 3.456, 22.042], [4.577, 10.192, 19.733], [10.058, 10.453, 21.845], [8.677, 6.992, 17.9], [7.667, 1.706, 23.856], [5.033, 2.946, 17.995], [4.858, 1.703, 23.808], [10.057, 3.448, 21.841], [3.561, 10.453, 23.431], [0.745, 5.095, 20.233], [2.089, 10.452, 22.039], [7.338, 10.458, 22.043], [8.633, 0.48, 15.616], [0.973, 1.702, 22.322], [5.821, 5.077, 20.212], [0.975, 8.703, 22.324], [2.417, 8.704, 23.854], [2.416, 1.705, 23.848], [8.813, 3.453, 23.429], [0.975, 5.202, 22.323], [9.529, 3.743, 19.783], [8.493, 0.276, 17.926], [4.583, 2.401, 15.57], [6.226, 8.707, 22.331], [0.926, 6.92, 18.383], [9.799, 7.033, 19.696], [9.976, 9.572, 15.508], [4.809, 10.456, 21.848], [4.916, 6.832, 19.689], [1.733, 5.095, 18.378], [8.812, 10.455, 23.431], [7.669, 5.204, 23.859], [8.838, 5.125, 16.937], [10.111, 1.704, 23.801], [4.859, 5.204, 23.807], [2.087, 6.953, 22.041], [6.223, 1.706, 22.332], [9.842, 4.35, 15.346], [2.738, 4.455, 16.619], [3.561, 6.952, 23.433], [3.559, 3.453, 23.432], [9.758, 0.13, 19.671], [10.056, 6.952, 21.841], [4.859, 8.702, 23.804], [3.116, 10.444, 18.33], [2.416, 5.203, 23.853], [0.774, 1.714, 20.122], [8.703, 8.838, 19.72], [8.815, 6.953, 23.432], [7.669, 8.709, 23.858], [8.63, 1.856, 19.867], [4.438, 3.498, 19.842], [7.954, 3.673, 18.036], [4.808, 6.953, 21.848], [10.111, 5.201, 23.798], [4.808, 3.453, 21.849], [2.088, 3.455, 22.036], [10.111, 8.698, 23.8], [0.017, 7.413, 14.729], [0.696, 8.794, 20.137], [6.025, 8.587, 20.144], [0.736, 0.138, 18.297], [7.31, 8.812, 18.216], [7.502, 5.713, 15.619], [7.337, 6.956, 22.048], [7.06, 1.821, 18.423], [1.778, 8.838, 18.331], [2.572, 3.223, 18.86], [5.744, 7.319, 17.764], [7.312, 9.309, 16.297], [6.835, 1.714, 16.277], [8.659, 5.422, 20.077], [1.387, 8.507, 16.406], [3.499, 5.445, 19.347], [2.347, 1.811, 16.986], [10.092, 2.85, 14.517], [10.418, 1.737, 15.733], [3.513, 8.345, 19.445], [7.537, 10.246, 14.094], [6.439, 3.712, 15.067], [5.558, 7.664, 15.359], [5.279, 5.495, 16.238], [6.378, 4.971, 15.583], [6.273, 9.286, 14.802], [3.55, 2.981, 16.858], [10.455, 4.208, 18.008], [2.106, 1.413, 18.868], [5.058, 10.257, 15.015], [5.925, 1.898, 20.17], [0.317, 8.517, 15.564], [3.398, 1.446, 20.114], [5.991, 10.443, 18.398], [5.975, 2.564, 15.626], [5.536, 6.859, 16.428], [8.65, 2.139, 14.111]]}, "structure_after_r2SCAN": {"cell_angstrom": [10.5, 10.5, 29.0], "elements": "Si O Si Si Si O O O O Si O O Si O O O O O Si O O Si O O Si Si O Si O Si O O O O Si O O Si O Si O O O Si Si O Si Si Si O Si O O O Si O O O O O O O O Si O O O O O Si O O Hf O Hf O O O O O O Hf O O O Hf Hf O Hf O O Hf Hf Hf O O Hf O Hf O O Hf Hf Hf O Hf O O O Hf O O Hf Hf Hf O O O O O O Hf O O Hf O O O O O O O O O O Hf O O Hf Hf O O O O O O O O V O O O O O O B V V O V O O B O O B B O", "tags": "000010011100010000011100110110011101101110000110110000111001101111001000221212122212212122222111211121122122221122122121122111222221111112111111111111111111111111111111", "positions_angstrom": [[8.664, 9.329, 6.135], [10.185, 8.838, 6.074], [7.684, 6.596, 5.988], [7.259, 2.282, 8.414], [7.866, 8.838, 11.563], [2.057, 10.131, 6.056], [5.978, 1.662, 7.62], [2.382, 5.934, 11.103], [4.543, 7.292, 11.75], [2.764, 2.36, 9.011], [9.453, 3.037, 5.141], [3.985, 9.291, 7.531], [4.941, 5.082, 6.161], [10.066, 10.131, 9.426], [10.035, 4.465, 7.39], [1.264, 8.725, 8.12], [8.048, 9.364, 7.655], [1.68, 3.224, 8.188], [7.469, 8.053, 8.455], [3.604, 9.593, 12.489], [3.567, 7.31, 9.31], [2.021, 9.75, 12.114], [6.226, 5.941, 5.645], [8.746, 0.332, 5.525], [5.216, 4.305, 9.057], [3.838, 6.385, 10.621], [8.416, 2.32, 7.299], [9.176, 0.69, 10.294], [4.175, 3.096, 9.134], [5.539, 1.998, 6.075], [4.389, 0.881, 5.804], [0.111, 6.202, 12.329], [0.303, 7.573, 10.181], [7.903, 1.369, 9.569], [3.386, 0.126, 6.846], [2.229, 2.156, 10.518], [0.397, 4.984, 9.814], [2.026, 5.938, 6.009], [8.537, 10.276, 11.439], [4.8, 8.874, 11.67], [6.73, 3.699, 9.02], [6.88, 1.986, 5.152], [7.811, 8.13, 5.387], [4.512, 8.522, 8.833], [0.859, 4.606, 8.304], [10.166, 1.809, 10.882], [1.083, 2.013, 11.659], [1.22, 8.806, 6.498], [0.795, 6.166, 10.855], [4.915, 5.221, 10.348], [9.922, 4.499, 5.762], [8.8, 5.603, 5.366], [1.813, 5.718, 7.61], [5.887, 7.891, 8.314], [10.297, 7.608, 13.101], [0.947, 3.221, 12.719], [6.334, 9.065, 12.265], [4.932, 5.23, 7.765], [3.539, 5.602, 5.543], [1.925, 9.599, 10.495], [1.475, 0.698, 12.529], [0.9, 5.006, 5.245], [4.831, 9.436, 10.145], [0.73, 9.014, 9.575], [7.76, 8.144, 10.076], [8.796, 8.018, 12.595], [4.967, 3.49, 5.851], [1.839, 7.519, 5.756], [1.022, 8.634, 12.717], [8.409, 1.913, 5.728], [7.998, 6.759, 7.603], [3.024, 1.074, 8.089], [6.515, 5.947, 21.704], [7.626, 4.197, 21.414], [4.834, 10.925, 19.114], [10.348, 11.195, 21.216], [8.94, 7.773, 17.342], [7.957, 2.448, 23.228], [5.306, 3.714, 17.362], [5.148, 2.445, 23.18], [10.347, 4.19, 21.212], [3.85, 11.194, 22.803], [1.037, 5.794, 19.607], [2.378, 11.194, 21.411], [7.628, 11.199, 21.414], [8.732, 1.005, 15.069], [1.263, 2.444, 21.693], [6.1, 5.813, 19.597], [1.265, 9.444, 21.696], [2.706, 9.445, 23.226], [2.706, 2.447, 23.219], [9.103, 4.194, 22.801], [1.265, 5.943, 21.694], [9.809, 4.491, 19.136], [8.737, 0.919, 17.33], [4.877, 3.228, 14.934], [6.516, 9.449, 21.702], [1.222, 7.662, 17.817], [10.072, 7.782, 19.094], [9.993, 9.997, 14.88], [5.099, 11.197, 21.22], [5.176, 7.546, 19.088], [2.006, 5.84, 17.764], [9.102, 11.197, 22.803], [7.959, 5.946, 23.23], [9.119, 5.917, 16.281], [10.4, 2.445, 23.172], [5.149, 5.946, 23.179], [2.377, 7.694, 21.412], [6.512, 2.448, 21.703], [9.934, 4.893, 14.73], [2.994, 5.21, 15.988], [3.851, 7.694, 22.804], [3.848, 4.194, 22.803], [10.051, 0.862, 19.048], [10.346, 7.693, 21.212], [5.149, 9.444, 23.176], [3.396, 11.181, 17.682], [2.706, 5.944, 23.225], [1.071, 2.456, 19.476], [8.988, 9.581, 19.178], [9.105, 7.695, 22.804], [7.959, 9.451, 23.23], [8.931, 2.584, 19.223], [4.714, 4.236, 19.219], [8.242, 4.44, 17.42], [5.098, 7.695, 21.219], [10.401, 5.943, 23.169], [5.098, 4.195, 21.221], [2.378, 4.196, 21.408], [10.401, 9.44, 23.172], [-0.06, 7.654, 14.744], [0.99, 9.557, 19.508], [6.299, 9.316, 19.528], [1.025, 0.868, 17.662], [7.56, 9.509, 17.689], [7.702, 6.549, 15.054], [7.627, 7.698, 21.42], [7.352, 2.569, 17.815], [2.056, 9.57, 17.713], [2.85, 3.959, 18.213], [6.026, 7.965, 17.217], [7.386, 9.954, 15.761], [7.066, 2.405, 15.709], [8.953, 6.16, 19.488], [1.518, 9.189, 15.825], [3.77, 6.18, 18.735], [2.63, 2.552, 16.353], [10.235, 3.332, 14.086], [10.452, 2.276, 15.373], [3.788, 9.081, 18.812], [7.444, 10.977, 13.597], [6.827, 4.448, 14.548], [5.519, 8.375, 14.902], [5.516, 6.151, 15.689], [6.642, 5.709, 15.035], [6.227, 9.998, 14.334], [3.833, 3.757, 16.232], [10.721, 5.014, 17.356], [2.397, 2.134, 18.197], [5.019, 10.969, 14.609], [6.223, 2.686, 19.544], [0.343, 8.997, 15.181], [3.686, 2.192, 19.475], [6.258, 11.202, 17.836], [6.271, 3.308, 15.046], [5.706, 7.524, 15.905], [8.861, 2.595, 13.533]]}, "run_times": ["melt and quench of 2 cells with the learned potential PET-MAD, 64 runs (168 atoms): 3,073 to 8,856 s each on 4 vCPUs (AMD EPYC, Intel Xeon).", "r²SCAN relaxation, 128 runs (168 atoms): 133 to 904 s each on 16 vCPUs (AMD EPYC, Intel Xeon).", "HSE06 single point, 4 runs (168 atoms): 426 to 1,150 s each on 16 vCPUs (AMD EPYC, Intel Xeon)."]}